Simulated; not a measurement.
{"formula": "Zn3O(SO4)2", "space_group": "P2_1/m", "property": "point defect", "of": {"defect": "interstitial Li"}, "method": {"name": "r²SCAN supercell at one k-point, searched from several starting structures in PBEsol, corrected for its size, and set against HSE06's band edges", "program": "VASP 6.6.1, with our DFT code for the band edges and the permittivity, and pydefect 0.10.1 for the correction"}, "notes": ["Charges from +1 to −1 were calculated, in a supercell of 84 atoms whose images lie 9.9 Å apart. There, at one mean-value k-point, away from Γ, VASP relaxed six defect structures with PBEsol, and then, with r²SCAN, the best at each charge that the defect held. A relaxation stops, often at its first step in the second functional, once it is predicted to gain under 4 meV more in the first or 8 meV in the second, and that gain is counted. One that runs out of steps may have up to 50 meV left. The size correction (after Kumagai and Oba) uses a static permittivity of 7.2 to 14.0 by axis.", "Only its likeliest places were calculated, so a lower one may have been missed. Only the nearest neighbours are listed, so longer bonds may be left out. HSE06 often makes so wide a gap too narrow, by a few tenths of an eV or, in the widest, by over 2 eV, so levels may lie further from one edge or both than is given, and one just inside the true gap may be missed. The edges' error also passes into the formation energies of charged states, and of those with a shallow or localised carrier.", "The remaining notes are on the crystal's structure and ground state.", "The gap in r²SCAN is typically 20 to 30% too narrow, by our tests."], "structure": {"cell": {"a": 7.397, "b": 6.651, "c": 7.934, "beta": 117.83}, "sites": [["Zn", "2a", 0, 0, 0], ["Zn", "2e", 0.1662, 0.25, 0.7778], ["Zn", "2e", 0.3743, 0.25, 0.2572], ["S", "2e", 0.5556, 0.25, 0.7143], ["S", "2e", 0.8489, 0.25, 0.3], ["O", "2e", 0.1301, 0.25, 0.008], ["O", "2e", 0.3983, 0.25, 0.5135], ["O", "2e", 0.4529, 0.25, 0.8351], ["O", "2e", 0.6333, 0.25, 0.2556], ["O", "2e", 0.9775, 0.25, 0.506], ["O", "4f", 0.1085, 0.5698, 0.7869], ["O", "4f", 0.3108, 0.5703, 0.2422]], "relaxed_in": "r²SCAN", "starting_structure": "a measured one from the Crystallography Open Database"}, "values": {"host_band_gap_eV": 5.62, "stable_charges": [1, 0], "further_charges_may_be_stable": true, "transition_levels": [{"charges": "+1/0", "above_valence_band_eV": 5.08, "below_conduction_band_eV": 0.54, "kind": "electron localised at the defect"}], "formation_energy_with_fermi_level_at_valence_band_top_eV": {"+1": -2.16, "0": 2.92}, "formation_energy_with_fermi_level_in_mid_gap_eV": 0.65, "growth_for_these_energies": {"favours_the_defect": "most", "chemical_potentials_from_elements_at_0_K_eV": {"Li": -3.15}, "in_equilibrium_with": ["the phases into which the crystal would decompose, in its place", "solid ZnO from the Materials Project", "solid ZnSO₄ (structure by analogy)", "solid ZnS from the Materials Project", "solid Li₂SO₄ from the Materials Project"]}, "unpaired_electrons": {"+1": 0, "0": 1}, "capture_of_a_carrier": {"charge_before": 0, "captures": "hole", "zero_phonon_line_eV": 5.08, "relaxation_energy_eV": 2.41, "mean_phonon_energy_meV": 47, "huang_rhys_factor": 50.9, "classical_barrier_to_nonradiative_capture_eV": 0.74, "emission_peak_if_radiative_eV": 2.67, "emission_width_at_300_K_eV": 0.93}}, "ground_state": {"method": "r²SCAN", "program": "our DFT code", "energy_above_hull_meV_per_atom": 6, "magnetic_order": "none"}, "notes_on_the_results": {"notes": ["Aligned by the mean electrostatic potential, HSE06's valence-band top lies 0.96 eV below r²SCAN's, and its conduction-band bottom 0.51 eV above r²SCAN's, whose gap is 4.15 eV with the supercell's settings. Unless it is said below, a deep level stays put while those edges move, so its depth changes by that edge's shift.", "At the level (+1/0) the electron is localised on a single Zn (one with 5 O neighbours). Its energy is taken from the orbital that it fills, in the distorted cell with that orbital empty, since r²SCAN would spread it out, and moves with the conduction-band bottom from r²SCAN to HSE06. It isn't known whether the defect can turn negative, since no starting structure put a second electron into the first one's distortion.", "At a charge of +1, it has 5 O at 1.98 to 2.23 Å. At a charge of 0 the defect has the localised electron. 56% of its orbital is on one Zn, with 10% on one O nearby. The Zn's 5 bonds to O, of 1.93 to 2.28 Å, lengthen by between 0.13 and 0.79 Å.", "These energies put the crystal 6 meV per atom above its competing phases of other formulas, which is within the functional's error, so it is taken as level with them, which narrows the chemical potentials' range or fixes them. From its element at 0 K, whatever else that would form, it costs 3.15 eV less.", "At a charge of 0 the defect can capture a hole from the valence-band top, which frees 5.08 eV. The atoms then move, by 8.9 amu^½ Å in mass-weighted distance, and give 2.41 eV to phonons, so the emission peaks at 2.67 eV. Of that relaxation, 0.44 eV is the correction for the cell's size, mostly for the ions' polarisation beyond it. The motion and its forces are only those within the cell. By the forces that set off that motion, the phonons' mean energy is 47 meV, and so the Huang–Rhys factor is 51. That makes the band 0.79 eV wide at half its height in the cold, and 0.93 eV at 300 K. The two states' parabolas cross 0.74 eV up, which is the classical barrier to capture without light. Any error in HSE06's gap passes into these energies. Stiff modes rule the phonons' mean energy, so the Huang–Rhys factor is a lower bound. The hole is taken from its band's edge, though by this method it first traps itself in this crystal, by 0.58 eV, which would lower the zero-phonon line by as much. In our tests in GaN, this method's emission peaks were 0.15 to 0.9 eV too low.", "O₂ is taken as no richer than at 1000 K and 1 bar, and all else is at 0 K. With the Fermi level less than 2.16 eV above the valence-band top its energy is below zero, so it would form until it had pushed the Fermi level back."], "on_the_method": {"known_error": "This sort of defect wasn't checked systematically, but donors' levels deeper than 0.1 eV were 0.4 eV from measured ones on average, and anion vacancies' 0.6 eV; formation energies were 0.5 eV off for Schottky and Frenkel pairs, nearly all in halides, and a like calculation of neutral oxygen vacancies was 0.8 eV off."}}, "run_times": {"this_property": ["Our DFT code, r²SCAN single point (28 atoms, 36 k-points): 11 s on 4 vCPUs (AMD EPYC).", "Our DFT code, HSE06 single point (28 atoms, 20 k-points): 59 s on 16 vCPUs (AMD EPYC).", "Our DFT code, r²SCAN single point with band energies (28 atoms, 64 k-points, bands at 4 k-points): 9 s on 16 vCPUs (AMD EPYC).", "Our DFT code, r²SCAN DFPT Γ-point phonons, permittivity and Born charges with their ground state (28 atoms, 36 k-points, further k-points of its own for the field's response): 91 s on 16 vCPUs (AMD EPYC).", "pydefect, finite-size charge corrections, 13 runs: 2 to 3 s each on 4 vCPUs (AMD EPYC), summing to 31 s.", "Its runs, timed or not, include those on the perfect crystal, and any on an element, but not those behind its hull of competing phases."]}}